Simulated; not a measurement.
{"formula": "LiBiSeS", "space_group": "R3m", "property": "band gap", "method": {"name": "HSE06, without phonons or spin–orbit coupling, but for the values that name the coupling", "program": "dft", "known_error": "In our tests on 56 compounds of Tl, Pb or Bi, HSE06 without spin–orbit coupling missed the measured gap by 0.5 eV on average, and was usually too wide."}, "notes": ["The change that spin–orbit coupling makes to the gap is from HSE06 made self-consistent with it.", "The gap with the coupling is the one to compare with measurement.", "In our tests on 16 gaps under 4 eV, HSE06 with the coupling was 0.2 eV narrower than measured on average, and it can be 1 eV narrower in an ionic crystal.", "Coordinates of k are in the reciprocal axes of the conventional cell."], "structure": {"cell": {"a": 4.038, "c": 19.473}, "sites": [["Li", "3a", 0, 0, 0], ["Bi", "3a", 0, 0, 0.4891], ["Se", "3a", 0, 0, 0.2453], ["S", "3a", 0, 0, 0.7372]], "relaxed_in": "r²SCAN", "starting_structure": "a calculated one from the Open Quantum Materials Database"}, "values": {"band_gap_eV": 1.81, "gap_type": "direct", "valence_top_at": "zone-boundary point k = (0, 0, 1.5)", "conduction_bottom_at": "zone-boundary point k = (0, 0, 1.5)", "least_direct_gap_eV": 1.81, "band_gap_with_spin_orbit_eV": 1.04, "gap_type_with_spin_orbit": "indirect, but nearly direct", "least_direct_gap_with_spin_orbit_eV": 1.06}, "ground_state": {"method": "r²SCAN", "program": "dft", "energy_above_hull_meV_per_atom": 10, "band_gap_eV": 1.6, "band_gap_with_spin_orbit_eV": 0.86, "magnetic_order": "none"}, "run_times": {"this_property": ["HSE06 single point with band energies, 2 runs (4 atoms): 9 s (49 k-points, bands at 2 k-points) and 15 s (108 k-points, bands at 4 k-points) on 16 vCPUs (Intel Xeon).", "HSE06+SOC single point with band energies (4 atoms, 49 k-points, bands at 2 k-points): 54 s on 16 vCPUs (Intel Xeon).", "Together these used 21 vCPU-minutes."]}}